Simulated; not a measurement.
{"formula": "YPt2Ge", "space_group": "Pnma", "property": "optical response and colour of a metal", "method": {"name": "r²SCAN", "program": "dft", "known_error": "In our tests on 21 metals, its reflectance near 633 nm missed the measured one by 4 percentage points in the median, but by 19 to 28 in copper, TiN and AuAl₂, and in an earlier test by 38 in VN."}, "notes": ["The spectrum is that of independent particles, without local fields or spin–orbit coupling. The free electrons' damping isn't calculated, but taken as 0.1 eV. The transitions between bands are smeared by 0.1 eV, and their lifetimes, which would smooth peaks and dips, are left out.", "A reflectance is a flat surface's at normal incidence, and the colour is that of its mirror reflection in daylight. They and ε are means over polarisations. The film is free-standing and has that mean ε, and the sunlight is AM1.5G. The sphere is far smaller than the wavelength, and a value for a range is a mean over photon energy.", "The lowest plasmon is taken as the first energy at which ε₁ rises through zero with an ε₂ under 2, or under 5 if that zero is sharp. The strongest peak of energy loss can lie far higher. Over 8 eV ε₁ often grazes zero, so the plasmon can be many eV wide, and another zero could have counted. Its energy hasn't been tested against measurement."], "structure": {"cell": {"a": 7.362, "b": 7.045, "c": 5.622}, "sites": [["Y", "4c", 0.0262, 0.25, 0.1429], ["Pt", "8d", 0.187, 0.0511, 0.5819], ["Ge", "4c", 0.3806, 0.25, 0.8596]], "relaxed_in": "r²SCAN", "starting_structure": "a calculated one, made by putting other elements into a structure from the Materials Project or the Crystallography Open Database and relaxing it with the learned potential PET-OMat"}, "values": {"unscreened_plasma_energy_of_free_electrons_eV": 2.7, "least_unscreened_plasma_energy_over_polarisations_eV": 2.12, "polarisation_of_plasmon_and_onset": "along b", "lowest_plasmon_eV": 13.91, "interband_onset_eV": null, "reflectance_percent": {"450 nm": 49, "550 nm": 53, "633 nm": 54, "650 nm": 53}, "permittivity_at_633_nm": {"ε1": 6.0, "ε2": 23}, "interband_ε2": {"0.5 eV": 33, "0.75 eV": 27, "1 eV": 22, "1.25 eV": 23, "1.5 eV": 21, "2 eV": 23, "3 eV": 13, "5 eV": 8.6}, "colour_CIELAB": {"L*": 78, "a*": 0, "b*": 3, "C*": 3}, "sunlight_absorbed_by_an_opaque_piece_percent": 48, "daylight_through_a_10_nm_film_percent": 22, "width_of_hyperbolic_range_eV": 0.0, "absorption_of_a_small_sphere_in_water_um2_per_um3": {"400 to 700 nm": 14, "700 to 1350 nm": 4.5}, "mean_interband_ε2_from_800_to_2500_nm": 24}, "ground_state": {"method": "r²SCAN", "program": "dft", "energy_above_hull_meV_per_atom": 0, "magnetic_order": "none"}, "notes_on_the_results": {"notes": ["The free electrons' plasma energy is 2.70 eV (2.1 along a, 3.1 along b and 2.8 along c). The plasmon is given for light polarised along b, where the crystal conducts best. That polarisation's ε₁ first rises through zero at 0.69 eV, but with an ε₂ of 34 that is too damped to count as a plasmon. The lowest zero that is sharp, or has little loss, is the plasmon at 13.91 eV.", "For light polarised along b, the ε₂ of the transitions between bands is already over 1 at 0.3 eV, the lowest energy that is looked at, so no onset is given. A clear window, in which it stays under 1 just above the plasmon, is looked for only where the plasmon lies under 5 eV.", "At 633 nm, by axis, ε is 13 + 21i along a, 6.6 + 22i along b and −1.6 + 27i along c. Depending on the polarisation, it reflects 49% along a, 52% along b and 59% along c, a contrast of 10 points.", "The absorption of a small sphere of it in water has no strong, clear peak between 0.5 and 5 eV, but rises to 51 μm² per μm³ by 5 eV. The sphere's plasmon needs ε₁ near −3.5 and a small ε₂.", "From 1.88 eV to 3.69 eV, ε₁ is negative for one polarisation and positive for another, and that is the widest of several such stretches. But to count as hyperbolic it has to be larger in size than ε₂ in both, and no such range is 0.05 eV wide. Within that stretch it comes nearest at 2.28 eV, where ε is 9.1 + 22i along a, 3.6 + 19i along b and −4.4 + 18i along c."]}, "run_times": {"this_property": ["r²SCAN single point with independent-particle optics (16 atoms, 210 k-points, 105-point k-mesh for the optics, 269 bands, k·p interpolation between the k-points): 6.6 min on 4 vCPUs (Intel Xeon)."]}}